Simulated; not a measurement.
{"formula": "Cs2LiLaI6", "space_group": "P-3m1", "property": "orbital make-up of the electronic states", "method": {"name": "r²SCAN+rVV10, with Löwdin's projections of the states", "program": "our DFT code", "known_error": "In our tests on 61 crystals, our DFT code and VASP agreed within 0.05 eV on a centre and 1 point on a share nine times in ten, but another choice of orbitals often changes a share by 10 to 60% of itself, and typically moves a centre by 0.1 eV, or by 0.3 for an early metal's d and 0.7 for a metal's p."}, "notes": ["Our DFT code projects the states on free atoms' orbitals, made orthogonal by Löwdin's method, and our own script averages over energy, so counts and shares are approximate.", "A shell's centre is the mean energy of the middle 80% of its filled states, over all its element's atoms, and its marks are the means around their 10% and 90% points. Its count includes its share of the bonds, so a formally empty shell has one too.", "Energies are from the valence-band top, and states are counted down to −12 eV, or −17 for Cs 5p, La 5d and I 5p. A shell may have gaps between its marks, so its centre is a mean and needn't be a level. Weight in a distant band can pull a mark far out, and the centre too.", "The shares of the highest filled and the lowest empty state are means over any states that are degenerate with them. Those within 0.3 eV can differ, since a flatter band nearby can outweigh that state.", "The rest of the states lies in shells that aren't named, such as most elements' outer s, or in no orbital, as between the atoms. Most metals' empty p shells aren't projected on, so their neighbours' counts and shares take in part of that weight.", "The empty d shell of Cs isn't projected on, so the other atoms' shares take in part of that weight.", "The d shell of La is wide enough to take in part of the neighbours' states, so its weight in the filled states can be too high.", "The f shell of La is empty in the free atom, so its count is mixed in from other states, and its weight in the filled states depends much on the projection.", "r²SCAN puts the empty f levels of La too low, so their share of the lowest empty states can be too high.", "These states are calculated without spin–orbit coupling, which would split Cs 5p and I 5p.", "The remaining notes are on the crystal's structure and ground state.", "The gap of a halide in r²SCAN+rVV10 is typically 25 to 35% too narrow, by our tests.", "With spin–orbit coupling a gap in r²SCAN+rVV10 is usually too narrow, so it needn't be nearer the real one than the gap without."], "values": {"filled_shells": {"Cs 5p": {"electrons_per_atom": 6.0, "centre_eV": -7.56, "lower_mark_eV": -7.6, "upper_mark_eV": -7.5}, "La 5d": {"electrons_per_atom": 1.9, "centre_eV": null, "lower_mark_eV": null, "upper_mark_eV": -0.9}, "La 4f": {"electrons_per_atom": 0.2, "centre_eV": -0.73, "lower_mark_eV": -2.7, "upper_mark_eV": -0.3}, "I 5p": {"electrons_per_atom": 5.5, "centre_eV": -1.22, "lower_mark_eV": -2.2, "upper_mark_eV": -0.3}}, "shares_within_0.3_eV_of_the_valence_band_top_percent": {"I 5p": 97, "La 4f": 1, "La 5d": 1, "the rest": 1}, "shares_within_0.3_eV_of_the_conduction_band_bottom_percent": {"La 4f": 88, "La 5d": 7, "I 5p": 2, "the rest": 3}, "shares_of_the_highest_filled_state_percent": {"I 5p": 100}, "shares_of_the_lowest_empty_state_percent": {"La 5d": 74, "I 5p": 11, "the rest": 14}}, "structure": {"cell": {"a": 8.365, "c": 7.212}, "sites": [["Cs", "2d", "1/3", "2/3", 0.2494], ["Li", "1a", 0, 0, 0], ["La", "1b", 0, 0, 0.5], ["I", "6i", 0.1715, 0.8285, 0.7642]], "relaxed_in": "r²SCAN+rVV10", "starting_structure": "a calculated one from the Alexandria database"}, "ground_state": {"method": "r²SCAN+rVV10", "program": "our DFT code", "energy_above_hull_meV_per_atom": 13, "magnetic_order": "none"}, "notes_on_the_results": {"notes": ["Part of La 5d lies far down, among the s bands, which pull its lower mark down to −10.2 eV, and can pull its centre too, which comes out at −2.43 eV, so neither is given as a value.", "The highest energy at which Cs 5p holds most of the states is −7.50 eV, and the next band begins 4.60 eV above that."]}, "run_times": {"this_property": ["Our DFT code, r²SCAN+rVV10 single point with density of states (10 atoms, 4×4×4 k-mesh, 8×8×8 k-mesh for the density of states): 33 s on 16 vCPUs (Intel Xeon)."]}}